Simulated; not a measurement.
{"material": "amorphous SiO₂/largely crystalline HfO₂ with an oxide layer of 75% Ga and 25% Ti", "family": "dipole layers between amorphous silica and largely crystalline hafnia", "design": {"dopant": "Ga", "codopant": "Ti", "share": 25}, "added_cations_1e14_per_cm2": {"Ga": 5.44, "Ti": 1.81}, "method": "Learned potentials made this structure. NEP89 quenched the two films, and PET-MAD relaxed them, and then, with every mass set to 25 u, melted the middle of the stack at 5000 K, held it at 3200 K for 4.5 ps, cooled it to 1400 K in 9 ps and then to 100 K, and relaxed it. r²SCAN at 500 eV (PAW, Γ point, dipole correction) then relaxed it for up to 12 steps, towards 0.12 eV/Å. Atoms tagged 0 stayed where the potentials put them, and those tagged 2 moved as one body. The undoped stacks' and crystalline oxides' values were calculated beforehand in the DFT code, with the same PAW files. A threshold shift is the vacuum step of a blank, which is the same stack with a layer of HfO₂, less this stack's.", "check_against_measurements": "This method missed its check: for six elements, differences between mean shifts were 0.32 V off, where 0.25 was allowed and predicting no change gives 0.44. That supports a large change's direction, and not its size. The other quantities are unchecked. No measured shift was compared for Ga. Measured with Ti alone, in other stacks: about +0.25 V for 1 nm of its oxide (Maeng et al., Applied Physics Letters 96, 082905, 2010).", "limits": "There is no silicon channel, gate metal or fixed charge, and the layer was put at the interface by hand. The potentials have no explicit long-range electrostatics. PET-MAD's energies favour large dipoles more than r²SCAN's do, so it probably exaggerates differences between layers. The slab's free faces can set its gap. The melt's height is fixed by an assumed volume for each oxide, which the added thickness mostly repeats.", "note": "This is one small glass. Its step scatters from glass to glass by 0.6 to 1.2 V, depending on the layer, so only the mean of many is a prediction. A state's shares are as the DFT code divides it among the atoms, and another division would give other shares.", "zero_of_the_shifts": "The blank only adds HfO₂ to HfO₂, which should shift nothing, yet its vacuum step lies 0.26 ± 0.05 V from that of the stack with no layer, for an unknown cause. So the zero of these shifts is unsure by about that much, and those from the blank were mostly more negative than the measured ones.", "threshold_shift_of_all_cells_V": {"mean": 0.077, "standard_error": 0.066, "cells": 128, "mean_from_the_stack_with_no_layer": 0.342}, "r2SCAN": {"vacuum_step_hafnia_less_silica_eV": -1.033, "slab_gap_eV": 3.245, "highest_filled_state_shares": {"O": 0.94, "Si": 0.0, "Hf": 0.06, "Ga": 0.0, "Ti": 0.0}, "lowest_empty_state_shares": {"O": 0.21, "Si": 0.01, "Hf": 0.01, "Ga": 0.02, "Ti": 0.76}, "threshold_shift_V": 0.067, "largest_force_left_eV_per_angstrom": 0.084, "dopants": {"Ga": {"effective_coordination_number": 4.03, "oxygen_bond_angstrom": 1.861, "share_of_its_oxygens_on_Si": 0.35, "share_of_its_oxygens_on_Hf": 0.6}, "Ti": {"effective_coordination_number": 3.94, "oxygen_bond_angstrom": 1.816, "share_of_its_oxygens_on_Si": 0.75, "share_of_its_oxygens_on_Hf": 0.12}}, "Si_O_Si_bridges": 40, "oxygens_on_one_Si": 16, "O_O_bonds": 0}, "HSE06_on_that_structure": {"vacuum_step_hafnia_less_silica_eV": -1.131, "slab_gap_eV": 4.516}, "structure_from_the_learned_potentials": {"cell_angstrom": [10.5, 10.5, 29.0], "elements": "O Si Si Si O O O Si O O O O O O O Si O O Si Si O O Si O O Si O O Si O Si O Si O Si O O O Si O O O O O Si Si O O O Si O O O O Si O O Si O O O O O Si O Si O Si Si Si O O O O Hf O O O Hf Hf O Hf O Hf Hf O O Hf O O O O Hf O O O O Hf Hf O O O Hf O O Hf O O O O Hf O Hf Hf O O Hf Hf Hf O O O O O O O O O Hf O O Hf Hf Hf Hf O O O O Hf O O O O O O Ga O O O O Ga Ti O Ga Ga O O Ga Ti Ga O O O O", "tags": "000101011001010100111011011100010111100000010000100101010111101011000101121212111112222212121112122222221121222112121211212212111121221211222111111111111111111111111", "positions_angstrom": [[7.743, 0.365, 5.741], [9.655, 6.299, 8.359], [7.18, 1.645, 6.616], [8.412, 6.561, 11.134], [1.966, 5.513, 5.943], [2.36, 3.428, 9.798], [10.245, 7.582, 7.574], [2.657, 8.851, 10.379], [2.748, 4.464, 13.422], [6.762, 8.245, 5.546], [7.498, 1.3, 8.194], [2.808, 1.776, 13.661], [8.402, 5.485, 7.709], [8.512, 10.157, 12.492], [0.429, 5.288, 8.281], [9.248, 10.112, 13.924], [3.124, 0.401, 6.967], [3.268, 7.054, 7.705], [9.171, 7.227, 15.326], [3.424, 3.19, 14.123], [4.946, 9.035, 14.688], [9.973, 4.476, 5.989], [5.191, 7.243, 10.958], [4.528, 7.099, 12.54], [5.882, 6.712, 7.534], [0.663, 6.949, 11.861], [6.831, 7.018, 11.091], [7.165, 10.139, 10.31], [1.796, 0.036, 7.837], [5.55, 1.588, 6.416], [4.544, 6.226, 8.292], [9.059, 8.611, 14.498], [3.195, 3.532, 8.384], [9.058, 6.872, 9.701], [10.011, 4.18, 11.586], [8.546, 4.965, 11.46], [0.632, 5.365, 11.502], [1.057, 1.199, 8.732], [6.973, 10.341, 8.743], [4.412, 6.795, 5.407], [4.245, 4.676, 7.909], [9.366, 8.758, 5.555], [4.045, 2.17, 8.492], [4.762, 6.089, 9.903], [7.913, 9.271, 6.135], [8.308, 4.665, 6.312], [7.144, 5.593, 5.508], [2.264, 9.379, 8.882], [10.062, 3.434, 13.021], [2.872, 6.86, 6.127], [5.365, 10.351, 8.385], [4.27, 8.441, 10.339], [7.734, 9.245, 7.784], [1.326, 1.514, 11.349], [6.051, 6.814, 5.922], [10.267, 3.176, 10.318], [7.751, 3.126, 6.286], [7.034, 10.264, 11.909], [1.493, 7.189, 13.246], [6.109, 9.031, 12.416], [2.605, 9.79, 11.711], [1.903, 3.441, 7.372], [9.559, 7.351, 12.048], [0.908, 4.65, 6.848], [1.554, 7.665, 10.685], [5.552, 8.065, 13.602], [0.64, 10.018, 6.866], [0.274, 8.526, 6.375], [4.538, 0.976, 7.534], [1.139, 2.327, 9.962], [1.712, 7.989, 5.737], [0.255, 0.032, 13.592], [10.01, 3.439, 16.251], [2.192, 5.764, 21.772], [7.464, 2.405, 19.504], [10.166, 2.268, 21.565], [1.206, 9.166, 17.711], [2.193, 9.264, 21.775], [2.622, 1.842, 19.61], [4.959, 3.221, 17.061], [4.185, 4.978, 18.202], [9.285, 5.866, 19.606], [8.821, 5.74, 14.641], [3.659, 9.263, 23.172], [6.323, 0.52, 22.07], [7.439, 2.271, 21.773], [4.911, 5.769, 21.588], [6.323, 7.518, 22.071], [0.884, 0.482, 19.972], [4.954, 0.517, 23.545], [9.123, 1.708, 18.336], [7.769, 4.02, 23.589], [10.462, 9.279, 19.303], [1.555, 1.781, 17.795], [3.847, 9.913, 17.457], [7.436, 9.269, 21.775], [7.511, 3.556, 14.51], [3.659, 2.262, 23.172], [8.916, 2.268, 23.153], [10.208, 7.518, 23.52], [7.768, 0.521, 23.588], [10.164, 5.767, 21.565], [3.658, 5.763, 23.17], [4.911, 9.268, 21.589], [8.92, 7.871, 19.549], [1.843, 8.034, 15.982], [2.511, 7.512, 23.589], [8.957, 9.676, 17.898], [2.511, 4.013, 23.588], [4.954, 7.514, 23.546], [1.079, 0.513, 22.053], [5.357, 7.46, 17.757], [2.116, 5.939, 19.14], [1.079, 4.013, 22.05], [3.461, 0.115, 19.927], [2.51, 0.512, 23.593], [10.488, 3.229, 18.126], [8.916, 5.767, 23.153], [5.533, 5.906, 19.436], [9.042, 3.851, 19.56], [10.209, 4.015, 23.521], [8.078, 7.261, 16.495], [10.206, 0.518, 23.521], [4.954, 4.016, 23.546], [0.916, 7.406, 19.914], [4.912, 2.27, 21.589], [6.67, 0.662, 19.947], [6.188, 7.858, 19.974], [4.452, 9.012, 19.421], [6.521, 6.917, 14.094], [2.194, 2.262, 21.774], [8.01, 0.712, 16.953], [1.078, 7.514, 22.05], [8.915, 9.267, 23.153], [7.446, 8.113, 18.139], [7.438, 5.768, 21.774], [1.653, 3.858, 19.736], [0.209, 5.385, 18.309], [7.769, 7.518, 23.587], [6.323, 4.019, 22.071], [10.164, 9.268, 21.565], [2.153, 9.915, 15.38], [5.612, 1.342, 15.518], [5.01, 3.245, 13.629], [4.144, 2.315, 18.515], [6.238, 4.012, 19.97], [5.075, 10.104, 16.118], [6.563, 9.82, 17.19], [3.457, 6.891, 15.139], [6.81, 2.384, 17.553], [8.511, 0.642, 14.997], [3.015, 6.212, 13.499], [1.794, 0.559, 12.758], [5.672, 5.044, 16.141], [6.964, 5.373, 14.916], [9.417, 3.895, 14.624], [0.18, 7.101, 15.81], [7.441, 5.996, 18.726], [2.128, 0.186, 17.038], [6.335, 2.149, 14.01], [4.334, 6.313, 16.706], [3.629, 7.228, 19.772], [6.431, 1.147, 12.494], [2.538, 6.75, 17.397], [3.47, 3.253, 15.745]]}, "structure_after_r2SCAN": {"cell_angstrom": [10.5, 10.5, 29.0], "elements": "O Si Si Si O O O Si O O O O O O O Si O O Si Si O O Si O O Si O O Si O Si O Si O Si O O O Si O O O O O Si Si O O O Si O O O O Si O O Si O O O O O Si O Si O Si Si Si O O O O Hf O O O Hf Hf O Hf O Hf Hf O O Hf O O O O Hf O O O O Hf Hf O O O Hf O O Hf O O O O Hf O Hf Hf O O Hf Hf Hf O O O O O O O O O Hf O O Hf Hf Hf Hf O O O O Hf O O O O O O Ga O O O O Ga Ti O Ga Ga O O Ga Ti Ga O O O O", "tags": "000101011001010100111011011100010111100000010000100101010111101011000101121212111112222212121112122222221121222112121211212212111121221211222111111111111111111111111", "positions_angstrom": [[7.743, 0.365, 5.741], [9.655, 6.299, 8.359], [7.18, 1.645, 6.616], [8.47, 6.551, 11.138], [1.966, 5.513, 5.943], [2.371, 3.447, 9.793], [10.245, 7.582, 7.574], [2.704, 8.826, 10.359], [2.926, 4.399, 13.342], [6.762, 8.245, 5.546], [7.498, 1.3, 8.194], [3.017, 1.738, 13.612], [8.402, 5.485, 7.709], [8.654, 9.974, 12.447], [0.429, 5.288, 8.281], [9.416, 10.057, 13.865], [3.124, 0.401, 6.967], [3.268, 7.054, 7.705], [9.434, 7.155, 15.265], [3.648, 3.153, 14.06], [5.239, 8.877, 14.745], [9.973, 4.476, 5.989], [5.258, 7.242, 10.917], [4.652, 7.082, 12.504], [5.882, 6.712, 7.534], [0.744, 6.892, 11.856], [6.896, 7.033, 11.03], [7.231, 10.131, 10.292], [1.796, 0.036, 7.837], [5.55, 1.588, 6.416], [4.544, 6.226, 8.292], [9.393, 8.568, 14.489], [3.195, 3.532, 8.384], [9.102, 6.888, 9.704], [10.05, 4.15, 11.553], [8.597, 4.948, 11.426], [0.693, 5.315, 11.479], [1.057, 1.199, 8.732], [6.973, 10.341, 8.743], [4.412, 6.795, 5.407], [4.245, 4.676, 7.909], [9.366, 8.758, 5.555], [4.045, 2.17, 8.492], [4.787, 6.079, 9.895], [7.913, 9.271, 6.135], [8.308, 4.665, 6.312], [7.144, 5.593, 5.508], [2.264, 9.379, 8.882], [10.128, 3.352, 12.95], [2.872, 6.86, 6.127], [5.365, 10.351, 8.385], [4.321, 8.433, 10.3], [7.734, 9.245, 7.784], [1.433, 1.538, 11.333], [6.051, 6.814, 5.922], [10.282, 3.146, 10.279], [7.751, 3.126, 6.286], [7.177, 10.226, 11.895], [1.603, 7.102, 13.236], [6.176, 9.049, 12.387], [2.665, 9.767, 11.681], [1.903, 3.441, 7.372], [9.646, 7.301, 12.046], [0.908, 4.65, 6.848], [1.635, 7.618, 10.683], [5.742, 7.989, 13.549], [0.64, 10.018, 6.866], [0.274, 8.526, 6.375], [4.538, 0.976, 7.534], [1.168, 2.327, 9.952], [1.712, 7.989, 5.737], [0.386, 0.1, 13.561], [10.274, 3.328, 16.181], [2.555, 5.643, 21.656], [7.782, 2.296, 19.4], [10.528, 2.148, 21.449], [1.497, 9.072, 17.616], [2.556, 9.144, 21.659], [2.949, 1.725, 19.498], [5.258, 3.14, 16.942], [4.451, 4.897, 18.145], [9.589, 5.744, 19.512], [9.127, 5.694, 14.525], [4.022, 9.142, 23.056], [6.686, 0.4, 21.954], [7.801, 2.151, 21.657], [5.273, 5.649, 21.472], [6.686, 7.397, 21.955], [1.235, 0.352, 19.852], [5.316, 0.396, 23.429], [9.442, 1.575, 18.263], [8.132, 3.9, 23.473], [10.775, 9.159, 19.2], [1.858, 1.683, 17.686], [4.096, 9.834, 17.373], [7.798, 9.149, 21.66], [7.708, 3.551, 14.562], [4.021, 2.142, 23.056], [9.278, 2.148, 23.037], [10.571, 7.398, 23.404], [8.13, 0.4, 23.472], [10.527, 5.647, 21.449], [4.02, 5.643, 23.054], [5.273, 9.148, 21.473], [9.24, 7.745, 19.418], [2.073, 7.947, 15.888], [2.873, 7.392, 23.473], [9.263, 9.531, 17.749], [2.874, 3.893, 23.472], [5.317, 7.394, 23.43], [1.442, 0.393, 21.937], [5.638, 7.378, 17.672], [2.449, 5.824, 19.049], [1.442, 3.893, 21.934], [3.824, 0.035, 19.866], [2.873, 0.392, 23.477], [10.796, 3.114, 18.044], [9.278, 5.647, 23.037], [5.846, 5.795, 19.326], [9.356, 3.735, 19.473], [10.572, 3.894, 23.405], [8.191, 7.126, 16.297], [10.569, 0.397, 23.405], [5.317, 3.896, 23.431], [1.252, 7.313, 19.802], [5.274, 2.15, 21.474], [7.027, 0.533, 19.831], [6.53, 7.75, 19.855], [4.775, 8.913, 19.336], [6.776, 6.831, 13.876], [2.556, 2.141, 21.659], [8.297, 0.597, 16.9], [1.441, 7.394, 21.935], [9.277, 9.147, 23.037], [7.738, 8.0, 18.035], [7.8, 5.648, 21.658], [1.98, 3.739, 19.655], [0.526, 5.26, 18.236], [8.132, 7.397, 23.471], [6.686, 3.898, 21.955], [10.527, 9.147, 21.449], [2.351, 9.827, 15.259], [5.779, 1.322, 15.456], [5.224, 3.207, 13.547], [4.45, 2.22, 18.374], [6.57, 3.909, 19.856], [5.348, 10.065, 16.075], [6.826, 9.746, 17.152], [3.666, 6.796, 15.048], [7.116, 2.283, 17.458], [8.632, 0.566, 14.912], [3.162, 6.148, 13.423], [1.932, 0.574, 12.726], [5.907, 5.018, 16.069], [7.252, 5.436, 14.927], [9.612, 3.825, 14.596], [0.385, 7.022, 15.892], [7.758, 5.89, 18.589], [2.398, 0.09, 16.921], [6.567, 2.152, 13.986], [4.576, 6.26, 16.625], [3.954, 7.126, 19.699], [6.701, 1.149, 12.48], [2.815, 6.7, 17.323], [3.714, 3.244, 15.676]]}, "run_times": ["melt and quench of 2 cells with the learned potential PET-MAD, 64 runs (165 atoms): 2,139 to 5,651 s each on 4 vCPUs (AMD EPYC, Intel Xeon).", "r²SCAN relaxation, 128 runs (165 atoms): 107 to 778 s each on 16 vCPUs (AMD EPYC, Intel Xeon).", "HSE06 single point, 4 runs (165 atoms): 545 to 797 s each on 16 vCPUs (AMD EPYC)."]}